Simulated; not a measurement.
{"formula": "SiAs4Se8", "space_group": "F-43m", "property": "electronic permittivity and Born charges", "method": {"name": "HSE06 perturbation theory, with the ions held, on the structure from r²SCAN+rVV10", "program": "dft", "known_error": "In our tests of HSE06 on 19 crystals without moments, the electronic permittivity was typically 2% from the measured one, and at worst 35% too low."}, "notes": ["The indices and the reflectance, at normal incidence, hold well below the gap and above the vibrations, and the polarisability is by Clausius and Mossotti's relation.", "Tensors have x along a and y in the plane of a and b, and a Born tensor is that of the atom at its site's listed position, with a row for each direction of the field. An element's sites are numbered in the structure's order.", "The structure's stability wasn't tested in HSE06."], "caution": "Some of these results are doubtful; see the notes after them.", "structure": {"cell": {"a": 10.911}, "sites": [["Si", "4a", 0, 0, 0], ["As", "16e", 0.3853, 0.3853, 0.3853], ["Se", "16e", 0.1207, 0.1207, 0.1207], ["Se", "16e", 0.6193, 0.6193, 0.6193]], "relaxed_in": "r²SCAN+rVV10", "starting_structure": "a calculated one from the Open Quantum Materials Database"}, "values": {"electronic_permittivity": 12.3, "refractive_index": 3.5, "principal_refractive_indices": [3.504, 3.504, 3.504], "birefringence": 0.0, "reflectance_below_the_gap": 0.309, "electronic_polarisability_Å3_per_formula_unit": 61.2, "electronic_permittivity_tensor": [[12.3, 0, 0], [0, 12.3, 0], [0, 0, 12.3]], "born_charges_e": [{"site": "Si", "mean": 2.34}, {"site": "As", "mean": 4.27, "tensor": [[4.27, 1.14, 1.14], [1.14, 4.27, 1.14], [1.14, 1.14, 4.27]]}, {"site": "Se1", "mean": -2.94, "tensor": [[-2.94, -0.53, -0.53], [-0.53, -2.94, -0.53], [-0.53, -0.53, -2.94]]}, {"site": "Se2", "mean": -1.91, "tensor": [[-1.91, 0.47, 0.47], [0.47, -1.91, 0.47], [0.47, 0.47, -1.91]]}]}, "ground_state": {"method": "r²SCAN+rVV10", "program": "dft", "energy_above_hull_meV_per_atom": 49, "magnetic_order": "none"}, "notes_on_the_results": {"notes": ["The DFT code puts the error of ε∞ from its k-points at 0.25, or 2.0% of its mean, which is within the 5% that we allow.", "Where the gap without exact exchange is narrow or closed, as it is here, HSE06's electronic permittivity can be far off.", "The remaining notes are on the crystal's structure and ground state.", "At its size, the gap in r²SCAN+rVV10 is typically 20 to 40% too narrow, by our tests, and can be under half the real one."]}, "run_times": {"this_property": ["HSE06 single point (13 atoms, 3×3×3 k-mesh): 26 s on 16 vCPUs (AMD EPYC).", "HSE06 DFPT permittivity and Born charges with their ground state (13 atoms, 3×3×3 k-mesh, 6×6×6 k-mesh for the field's response in a reduced basis, 2×2×2 k-mesh for the exact exchange in that response): 9.1 min on 32 vCPUs (AMD EPYC).", "Together these used 5.0 vCPU-hours."]}}